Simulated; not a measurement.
{"formula": "La6BiTe5", "space_group": "C2/m", "property": "relaxed structure and formation energy", "method": {"name": "r²SCAN+rVV10", "program": "dft"}, "notes": ["A learned potential took the relaxation's first steps, and DFT finished it. No distortion of lower symmetry was looked for, except any that an order of spins or orbitals brings, so the crystal may be unstable against one.", "The values with spin–orbit coupling rest on a further run, with no atom moved. All the others leave it out.", "The hull is built from a list of measured and predicted phases of these elements, in the same method. Most of those were relaxed by a learned potential and then loosely by DFT, which in a few left the potential's cell as it was.", "Without spin–orbit coupling, which lowers free atoms of Tl, Pb, Bi and Po, the cohesive energy is too high.", "The states at the Fermi level are averaged over about 0.1 eV.", "A label such as La1 counts that element's sites, in the structure's order.", "The formation energy is relative to double hcp La, rhombohedral Bi and trigonal Te.", "Our list of phases has no other structure of this formula, so none was compared."], "structure": {"cell": {"a": 7.951, "b": 13.772, "c": 7.945, "beta": 109.51}, "sites": [["La", "4i", 0.2503, 0, 0.7489], ["La", "8j", 0.2493, 0.3331, 0.749], ["Bi", "2a", 0, 0, 0], ["Te", "2d", 0, 0.5, 0.5], ["Te", "4g", 0, 0.3331, 0], ["Te", "4h", 0, 0.1663, 0.5]], "relaxed_in": "r²SCAN+rVV10", "before_relaxation": {"source": "a calculated one from the Alexandria database", "space_group": "C2/m", "cell": {"a": 7.964, "b": 13.803, "c": 7.982, "beta": 109.44}, "sites": [["La", "4i", 0.2515, 0, 0.7492], ["La", "8j", 0.2487, 0.3328, 0.7484], ["Bi", "2a", 0, 0, 0], ["Te", "2d", 0, 0.5, 0.5], ["Te", "4g", 0, 0.333, 0], ["Te", "4h", 0, 0.1657, 0.5]]}}, "values": {"formation_energy_eV_per_atom": -1.761, "energy_above_hull_meV_per_atom": 0, "cohesive_energy_eV_per_atom": 5.13, "band_gap_eV": 0.0, "states_at_fermi_level_per_eV_per_atom": 0.62, "unenhanced_sommerfeld_coefficient_mJ_per_K2_per_mol_of_atoms": 1.45, "density_g_per_cm3": 6.81, "volume_Å3_per_atom": 34.17, "magnetic_order": "none", "formation_energy_with_spin_orbit_eV_per_atom": -1.753, "band_gap_with_spin_orbit_eV": 0.0, "states_at_fermi_level_with_spin_orbit_per_eV_per_atom": 0.62, "dimensions_of_bonding": 3, "is_polar": false, "nearest_neighbours_Å": {"La–Te": 3.24, "La–Bi": 3.25}, "neighbours": {"La1": "5 Te (3 at 3.24 and 2 at 3.25 Å) and 1 Bi at 3.25 Å", "La2": "5 Te (3 at 3.24 and 2 at 3.25 Å) and 1 Bi at 3.25 Å", "Bi": "6 La at 3.25 Å [octahedron]", "Te1": "6 La at 3.24 Å", "Te2": "6 La at 3.25 Å", "Te3": "6 La at 3.24 Å"}, "lowest_mixture_of_other_formulas": [{"formula": "LaTe", "space_group": "Fm-3m", "share_of_atoms": 0.667, "formation_energy_eV_per_atom": -1.842, "structure_is_from": "the Materials Project"}, {"formula": "La2BiTe", "space_group": "I4_1/amd", "share_of_atoms": 0.333, "formation_energy_eV_per_atom": -1.598, "structure_is_from": "Alexandria"}], "energy_above_that_mixture_meV_per_atom": 0}, "notes_on_the_results": {"notes": ["Through its 5 Te, each La shares edges with 8 La, and corners with 9 La (La–Te–La 90 to 180°). That count leaves out Bi.", "The relaxed crystal is itself among the listed phases, one from Alexandria.", "No lower state came from starting with parallel spins."], "on_the_method": {"known_error": "On compounds with a large volume per atom in our tests, it missed measured formation enthalpies by 0.06 eV per atom and volumes by 1.7% on average. Its competing phases and elements may have used any of our builds. Put on one zero, their energies agreed within 0.13 meV per atom in nine of ten, but about one magnetic run in fifty ended in another state."}}, "run_times": {"relaxation_and_ground_state": ["The learned potential PET-MAD, first guess at the structure, which DFT may not use (12 atoms): 17 s on 4 vCPUs (AMD EPYC).", "r²SCAN+rVV10 single point (12 atoms, 3×3×3 k-mesh, spin-polarised): 25 s on 4 vCPUs (AMD EPYC).", "r²SCAN+rVV10 single point, 4 runs (12 atoms): from 8 s (100 k-points, light settings) to 25 s (240 k-points) on 16 vCPUs, summing to 65 s.", "r²SCAN+rVV10 relaxation, 2 runs (12 atoms): 23 s (96 k-points, 5 steps) and 28 s (240 k-points, 4 steps) on 16 vCPUs (AMD EPYC).", "r²SCAN+rVV10 single point with band energies (12 atoms, 5×5×5 k-mesh, bands at 193 k-points): 26 s on 16 vCPUs (AMD EPYC).", "r²SCAN+rVV10 single point with density of states (12 atoms, 60 k-points, 480-point k-mesh for the density of states): 20 s on 16 vCPUs (AMD EPYC).", "r²SCAN+rVV10+SOC single point with density of states (12 atoms, 60 k-points, 480-point k-mesh for the density of states): 92 s on 16 vCPUs (AMD EPYC).", "Together these used 71 vCPU-minutes."]}}